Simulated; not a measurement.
{"formula": "YWN3", "space_group": "C2/c", "property": "point defect", "of": {"defect": "interstitial N"}, "method": {"name": "HSE06 supercell at one k-point, with the atoms held where r²SCAN left them after a search in PBEsol, and corrected for its size", "program": "VASP 6.6.1, with our DFT code for the band gap and the permittivities, and pydefect 0.10.1 for the correction", "known_error": "This sort of defect wasn't checked systematically, but donors' levels deeper than 0.1 eV were 0.3 eV from measured ones on average, and anion vacancies' 0.5 eV."}, "notes": ["Charges from +3 to −3 were calculated, in a supercell of 60 atoms whose images lie 9.5 Å apart. There, at one mean-value k-point, away from Γ, VASP relaxed 24 defect structures with PBEsol, and then, with r²SCAN, the best at each charge that the defect held. A relaxation stops, often at its first step in the second functional, once it is predicted to gain under 4 meV more in the first or 8 meV in the second, and that gain is counted. One that runs out of steps may have up to 50 meV left. The size correction (after Kumagai and Oba) uses a static permittivity of 13.3 to 17.0 by axis.", "The search stops at a charge of +3, though the defect has more electrons to lose. So a level may be missing where the Fermi level is low.", "Each charge's spin was chosen at a k-point that splits degenerate levels, and in PBEsol unless another came close there, so a higher one may be the true one. Only its likeliest places were calculated, so a lower one may have been missed. Only the nearest neighbours are listed, so longer bonds may be left out.", "The remaining notes are on the crystal's structure and ground state.", "The gap in r²SCAN is typically 20 to 30% too narrow, by our tests."], "caution": "Some of these results are doubtful; see the notes after them.", "structure": {"cell": {"a": 10.997, "b": 9.484, "c": 6.237, "beta": 111.24}, "sites": [["Y", "4e", 0, 0.0893, 0.25], ["Y", "4e", 0, 0.7059, 0.25], ["W", "8f", 0.2091, 0.4093, 0.2321], ["N", "8f", 0.1112, 0.1097, 0.6535], ["N", "8f", 0.133, 0.2417, 0.154], ["N", "8f", 0.143, 0.5011, 0.4436]], "relaxed_in": "r²SCAN", "starting_structure": "a calculated one from the Materials Project"}, "values": {"host_band_gap_eV": 3.38, "stable_charges": [3, 1, 0, -1, -3], "further_charges_may_be_stable": true, "transition_levels": [{"charges": "+3/+1", "above_valence_band_eV": 0.99, "below_conduction_band_eV": 2.39}, {"charges": "+1/0", "above_valence_band_eV": 1.59, "below_conduction_band_eV": 1.79}, {"charges": "0/-1", "above_valence_band_eV": 1.84, "below_conduction_band_eV": 1.54}, {"charges": "-1/-3", "above_valence_band_eV": 3.01, "below_conduction_band_eV": 0.36}]}, "ground_state": {"method": "r²SCAN", "program": "our DFT code", "energy_above_hull_meV_per_atom": 14, "magnetic_order": "none"}, "notes_on_the_results": {"notes": ["VASP then ran HSE06 on eight of the defect's structures and on the perfect cell, with the atoms held. Those are the states that were stable in r²SCAN or might become so, and the hybrid hasn't tested any other charge. The valence-band top is the perfect cell's highest level, moved by r²SCAN's step from its k-point to the true top, and the gap of 3.4 eV is HSE06's by our DFT code. These values leave out spin–orbit coupling, which narrows the ground state's gap by 0.02 eV.", "As the Fermi level rises through the gap, the defect's charge goes from +3 to +1, then 0, then −1, then −3. (+3/+1) lies 0.99 eV above the valence-band top and 2.39 eV below the conduction-band bottom. It takes more than one electron at once, but there the charge +2 lies 0.05 eV higher, so near that a negative U isn't shown. (+1/0) lies 1.59 eV above the valence-band top and 1.79 eV below the conduction-band bottom. (0/−1) lies 1.84 eV above the valence-band top and 1.54 eV below the conduction-band bottom. (−1/−3) lies 3.01 eV above the valence-band top and 0.36 eV below the conduction-band bottom. It takes more than one electron at once (negative U), and there the charge −2 lies 0.47 eV higher.", "Counting from the valence-band top, the study from r²SCAN's energies, in the same gap, has (+3/+1) at 0.95 eV; (+1/0) at 1.43 eV; (0/−1) at 1.82 eV; (−1/−3) at 2.91 eV.", "At a charge of −3, it has 2 W at 1.97 to 2.05 Å and 1 Y at 2.35 Å, and one N atom has moved 1.2 Å away from it. At a charge of −1, it has 1 N at 1.49 Å. At a charge of 0, with one unpaired electron and 71% of the atoms' spin on two N, it has 1 N at 1.39 Å. At a charge of +1, it has 1 N at 1.27 Å. At a charge of +3, it has 2 N at 1.33 Å, and one Y atom has moved 1.1 Å away from it.", "At a charge of +1, HSE06 leaves a force of 1.9 eV/Å, net of any in the perfect cell, on an atom, so that state might gain up to some tenths of an eV by relaxing.", "HSE06 often makes so wide a gap too narrow, by a few tenths of an eV or, in the widest, by over 2 eV, so levels may lie further from one edge or both than is given, and one just inside the true gap may be missed.", "The remaining notes are on the crystal's structure and ground state.", "The crystal lies 14 meV per atom above another structure of this formula, one from our own calculations in space group Pnma."]}, "run_times": {"this_property": ["Our DFT code, r²SCAN single point (20 atoms, 36 k-points): 11 s on 4 vCPUs (Intel Xeon 6975P-C).", "Our DFT code, HSE06 single point with band energies (20 atoms, 36 k-points, bands at 7 k-points): 3.3 min on 16 vCPUs (AMD EPYC).", "Our DFT code, r²SCAN single point with band energies (20 atoms, 75 k-points, bands at 4 k-points): 19 s on 4 vCPUs (Intel Xeon Platinum 8488C).", "Our DFT code, r²SCAN DFPT Γ-point phonons, permittivity and Born charges with their ground state (20 atoms, 48 k-points, further k-points of its own for the field's response): 5 s on one H100 GPU.", "pydefect, finite-size charge corrections, 41 runs: 2 to 5 s each on 4 vCPUs (AMD EPYC), summing to 1.8 min.", "Its runs, timed or not, include those on the perfect crystal, and the semilocal search for the defect's structures."]}}